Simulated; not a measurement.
{"formula": "Ge0.625Zn0.375Se", "space_group": "Pnma", "property": "random alloy", "of": {"alloy": "Ge1-xZnxSe", "x": 0.375}, "method": {"name": "r²SCAN+rVV10 on a special quasirandom cell of 96 atoms, at 0 K and without the entropy of mixing; the gap is HSE06's without spin–orbit coupling, self-consistent on one k-point, plus what a dense mesh adds in the end members, and with degenerate band edges averaged", "program": "The DFT code, and icet 4.0 for the arrangement", "known_error": "In our tests on 150 semiconductors to which it gave 1 to 4 eV, HSE06 missed the measured gap by 0.3 eV on average, and was up to about 1 eV too narrow in ionic ones."}, "notes": ["The gap with spin–orbit coupling is HSE06's, less the 0.02 eV that the coupling takes from the end members' gaps in r²SCAN+rVV10, in proportion.", "The distances are means over each shared site's 3 nearest atoms in the structure that is given, and leave out any bond that the cell has formed since.", "The formation energy is relative to diamond Ge, hcp Zn and trigonal Se.", "Coordinates of k are in the reciprocal axes of the conventional cell."], "caution": "Some of these results are doubtful; see the notes after them.", "structure": {"cell": {"a": 11.153, "b": 3.792, "c": 4.625}, "sites": [[{"Ge": 0.625, "Zn": 0.375}, "4c", 0.147, 0.25, 0.0099], ["Se", "4c", 0.3636, 0.25, 0.8358]], "relaxed_in": "r²SCAN+rVV10", "starting_structure": "one between the relaxed GeSe and ZnSe, both begun in the structure of GeSe, which is a measured one from the Crystallography Open Database"}, "values": {"band_gap_eV": 1.56, "band_gap_with_spin_orbit_eV": 1.54, "gap_type": null, "bowing_at_this_x_eV": null, "end_members_gaps_in_this_structure_eV": {"GeSe": 1.36}, "mixing_energy_meV_per_atom": 80.1, "interaction_parameter_eV_per_shared_site": 0.683, "formation_energy_eV_per_atom": -0.308, "density_g_per_cm3": 5.13, "volume_Å3_per_atom": 24.08, "volume_above_vegards_law_percent": 1.2, "mean_lengths_of_the_given_structures_bonds_Å": {"Ge–Se": 2.61, "Zn–Se": 2.44}}, "ground_state": {"method": "r²SCAN+rVV10", "program": "dft", "energy_above_hull_meV_per_atom": 154}, "notes_on_the_results": {"notes": ["The cell didn't keep the structure that is given, since its atoms moved up to 1.7 Å from their sites and it was strained by 10%, so its values are those of a distorted form.", "The semilocal gap was 0.05 eV narrower at other k-points than at the end members' valleys, so the gap is too wide by about that.", "The valence top has only 10% of its weight near k = (0, 0, 0.32) and the conduction bottom has only 19% of its weight at Γ, unlike an end member's, so the gap counts as neither direct nor indirect. It may be narrower in a larger cell.", "The bowing has no value, since the end members' structures differ too much. Taken as they stand, the gaps would give 1.73 eV.", "That figure is of the gap from near k = (0, 0, 0.32) to Γ, which is 1.42 eV in GeSe and 2.87 in ZnSe.", "In the form that it relaxes to, ZnSe has a gap of 2.52 eV.", "ZnSe keeps this space group, but differs much from GeSe in its atoms' places or its cell's shape, and the mixing energy and Vegard's law are taken from that form.", "Among measured and predicted phases the hull is of GeSe (R-3m) and ZnSe (F-43m), and lies 74 meV per atom below those end members.", "The structure is the supercell's average, in GeSe's symmetry, and the atoms lie up to 1.66 Å from its sites. A learned potential took the relaxation's first steps, and DFT finished it.", "The GeSe on the hull lies 29 meV per atom below a measured form, which is in space group Pnma (COD 1528768)."]}, "run_times": {"this_property": ["r²SCAN+rVV10 single point (8 atoms, 50 k-points, spin-polarised): 8 s on 4 vCPUs (AMD EPYC 9R45).", "r²SCAN+rVV10 relaxation, 2 runs (8 atoms, 9 steps): 18 s (50 k-points) and 29 s (210 k-points) on 4 vCPUs.", "r²SCAN+rVV10 single point with band energies, 2 runs (8 atoms, 60 k-points): 6 s (bands at 11 k-points) and 15 s (bands at 84 k-points) on 4 vCPUs (Intel Xeon).", "The learned potential PET-MAD, first guess at the structure, which DFT may not use (8 atoms): 20 s on 4 vCPUs (AMD EPYC).", "r²SCAN+rVV10 single point, 6 runs (8 atoms): from 8 s (50 k-points, spin-polarised) to 13 s (96 k-points) on 4 vCPUs (AMD EPYC), summing to 65 s.", "r²SCAN+rVV10 relaxation, 4 runs (8 atoms): from 8 s (36 k-points, 2 steps) to 30 s (72 k-points, 15 steps) on 4 vCPUs (AMD EPYC), summing to 61 s.", "r²SCAN+rVV10 relaxation (96 atoms, 2×2×2 k-mesh, 13 steps): 5.1 min on 16 vCPUs (AMD EPYC).", "r²SCAN+rVV10 single point with band energies, 4 runs (8 atoms): from 6 s (48 k-points, bands at 4 k-points) to 14 s (48 k-points, bands at 87 k-points) on 4 vCPUs (AMD EPYC), summing to 34 s.", "r²SCAN+rVV10 single point with band energies (96 atoms, 1 k-point, bands at 2 k-points): 38 s on 16 vCPUs (AMD EPYC).", "The learned potential PET-MAD, relaxations of the shaken end members, with the choice of their supercell (96 atoms): 94 s on 4 vCPUs (AMD EPYC).", "HSE06 single point with band energies, 4 runs (8 atoms, bands at 6 k-points): from 18 s (108 k-points) to 20 s (12 k-points) on 16 vCPUs (AMD EPYC), summing to 74 s.", "icet and the learned potential PET-MAD, search for a special quasirandom structure, and its relaxation to start DFT from (96 atoms): 4.3 min on 4 vCPUs (AMD EPYC).", "r²SCAN+rVV10+SOC single point with band energies, 2 runs (8 atoms, 12 k-points, bands at 6 k-points): 14 s each on 4 vCPUs (AMD EPYC).", "HSE06 single point with unfolded bands (96 atoms, 1 k-point, bands at 2 k-points): 28 min on 32 vCPUs (AMD EPYC).", "Together these used 18 vCPU-hours.", "Its runs, timed or not, include those on its pure end members."]}}